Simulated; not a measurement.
{"formula": "Ca2LaNi9", "space_group": "R-3m", "property": "orbital make-up of the electronic states", "method": {"name": "r²SCAN, with Löwdin's projections of the states", "program": "our DFT code", "known_error": "In our tests on 61 crystals, our DFT code and VASP agreed within 0.05 eV on a centre and 1 point on a share nine times in ten, but another choice of orbitals often changes a share by 10 to 60% of itself, and typically moves a centre by 0.1 eV, or by 0.3 for an early metal's d and 0.7 for a metal's p."}, "notes": ["Our DFT code projects the states on free atoms' orbitals, made orthogonal by Löwdin's method, and our own script averages over energy, so counts and shares are approximate.", "A shell's centre is the mean energy of the middle 80% of its filled states, over all its element's atoms, and its marks are the means around their 10% and 90% points. Its count includes its share of the bonds, so a formally empty shell has one too.", "Energies are from the Fermi level, and states are counted down to −12 eV, or −17 for La 5d. A shell may have gaps between its marks, so its centre is a mean and needn't be a level. Weight in a distant band can pull a mark far out, and the centre too.", "Densities of states are of both spins, and are converged to about 5%, except beside narrow peaks and in dips. Those at the Fermi level are averaged over about 0.1 eV, so beside a steep edge they take in its tail.", "The rest of the states lies in shells that aren't named, such as most elements' outer s, or in no orbital, as between the atoms. Most metals' empty p shells aren't projected on, so their neighbours' counts and shares take in part of that weight.", "The empty d shell of Ca is projected on for the shares, and not for the counts.", "The d shells of Ca and La are wide enough to take in part of the neighbours' states, so their weight in the filled states and at the Fermi level can be too high.", "The f shell of La is empty in the free atom, so its count is mixed in from other states, and its weight in the filled states and at the Fermi level depends much on the projection."], "caution": "The crystal's structure or ground state is in some doubt; see the notes after the results.", "structure": {"cell": {"a": 4.988, "c": 24.218}, "sites": [["Ca", "6c", 0, 0, 0.1419], ["La", "3a", 0, 0, 0], ["Ni", "3b", 0, 0, 0.5], ["Ni", "6c", 0, 0, 0.3324], ["Ni", "18h", 0.1655, 0.8345, 0.4146]], "relaxed_in": "r²SCAN", "starting_structure": "a calculated one from the Open Quantum Materials Database"}, "values": {"filled_shells": {"La 5d": {"electrons_per_atom": 2.6, "centre_eV": -2.95, "lower_mark_eV": -5.0, "upper_mark_eV": -0.9}, "La 4f": {"electrons_per_atom": 0.3, "centre_eV": -1.92, "lower_mark_eV": -3.4, "upper_mark_eV": -0.5}, "Ni 3d": {"electrons_per_atom": 8.9, "centre_eV": -1.81, "lower_mark_eV": -3.2, "upper_mark_eV": -0.6}}, "states_at_the_fermi_level_per_eV_per_atom": 0.62, "mean_states_per_eV_per_atom_in_ranges_from_the_fermi_level": {"−1.5 to 0 eV": 1.99, "−0.3 to 0 eV": 0.69, "0 to 0.3 eV": 0.73, "0 to 1.5 eV": 0.55}, "shares_at_the_fermi_level_percent": {"Ni 3d": 75, "La 5d": 4, "Ca 3d": 4, "La 4f": 1, "the rest": 16}, "states_at_the_fermi_level_per_eV_per_atom_of_its_element": {"Ca 3d": 0.15, "La 5d": 0.32, "La 4f": 0.045, "Ni 3d": 0.62}}, "ground_state": {"method": "r²SCAN", "program": "our DFT code", "energy_above_hull_meV_per_atom": 0, "magnetic_order": "ferromagnetic", "kind_of_order_is_decided_in_this_method": false}, "notes_on_the_results": {"notes": ["Within 1.5 eV of the Fermi level the density of states, per eV and atom and averaged over about 0.1 eV, is highest (2.91) at −0.95 eV. Within 1.5 eV of the Fermi level it is lowest (0.43) at +0.70 eV.", "The remaining notes are on the crystal's structure and ground state.", "The magnetic order is undecided, since the lowest states are too close to rank with confidence. DFT often gives a metal weak moments that the real one lacks, so this one's may not be real."]}, "run_times": {"this_property": ["Our DFT code, r²SCAN single point with density of states, 2 runs (12 atoms, 8×8×8 k-mesh, 16×16×16 k-mesh for the density of states, spin-polarised): 1.8 to 1.9 min each on 16 vCPUs (AMD EPYC).", "Of these, the runs added for the analysis of the shells (methods run: r²SCAN) used 31 vCPU-minutes.", "Of these, the runs added for the analysis of the Fermi level (methods run: r²SCAN) used 29 vCPU-minutes.", "A calculation may also rest on runs that weren't added for it."]}}